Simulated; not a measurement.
{"formula": "C34H30N2NiO12", "space_group": "P-1", "property": "band gap and magnetic moments under pressure", "method": {"name": "r²SCAN+rVV10, from cells of slightly less and more volume with the shape and atoms relaxed, at 0 K", "program": "dft", "known_error": "In our tests of r²SCAN on nine mostly stiff crystals without moments, the gap's dE/d ln V was on average 1.0 eV from the measured one and its dE/dP 7 meV per GPa, though a soft crystal's error per GPa can be many times that, and those tests say nothing of a magnet's slopes."}, "notes": ["Its molecules, chains or layers are only weakly bound to one another, so the modulus, and any slope per GPa, is rough.", "The remaining notes are on the crystal's structure and ground state.", "Without a U, the gap in r²SCAN+rVV10 of a compound with moments on an open d shell can be several times too narrow.", "r²SCAN+rVV10 can choose the wrong magnetic order, or give one to a crystal that really has none."], "caution": "The crystal's structure or ground state is in some doubt; see the notes after the results.", "values": {"gap_slope_with_pressure_meV_per_GPa": -92.9, "gap_slope_with_log_volume_eV": 1.77, "least_direct_gap_slope_with_log_volume_eV": 1.86, "log_moment_slope_with_log_volume": null, "hydrostatic_bulk_modulus_GPa": 19.1}, "structure": {"cell": {"a": 9.23, "b": 9.625, "c": 10.187, "alpha": 70.32, "beta": 63.76, "gamma": 89.06}, "sites": [["N", "2i", 0.1467, 0.1342, 0.0302], ["H", "2i", -0.0181, 0.8866, 0.3352], ["H", "2i", 0.012, 0.3069, 0.0173], ["H", "2i", 0.0507, -0.0086, 0.5913], ["H", "2i", 0.2102, 0.8444, 0.919], ["H", "2i", 0.2117, 0.9301, 0.7568], ["H", "2i", 0.2018, 0.4837, 0.0178], ["H", "2i", 0.1728, 0.8938, 0.3857], ["H", "2i", 0.2611, 0.54, 0.2635], ["H", "2i", 0.2713, 0.4196, 0.6965], ["H", "2i", 0.3012, 0.2651, 0.3387], ["H", "2i", 0.2922, -0.0268, 0.0555], ["H", "2i", 0.412, 0.6287, 0.9513], ["H", "2i", 0.4516, 0.8435, 0.6681], ["H", "2i", 0.4889, 0.6967, 0.3025], ["H", "2i", 0.5049, 0.8648, 0.9404], ["Ni", "1a", 0, 0, 0], ["C", "2i", 0.0222, 0.5982, 0.3531], ["C", "2i", 0.0645, 0.7125, 0.1936], ["C", "2i", 0.1282, 0.4219, 0.5129], ["C", "2i", 0.1224, 0.2739, 0.0232], ["C", "2i", 0.1455, 0.5196, 0.3683], ["C", "2i", 0.2298, 0.3731, 0.0217], ["C", "2i", 0.2701, 0.3507, 0.517], ["C", "2i", 0.2783, 0.0879, 0.0447], ["C", "2i", 0.3063, 0.8419, 0.491], ["C", "2i", 0.3302, 0.3597, 0.6185], ["C", "2i", 0.3507, 0.2771, 0.4136], ["C", "2i", 0.3718, 0.3275, 0.0294], ["C", "2i", 0.3913, 0.1788, 0.0463], ["C", "2i", 0.4539, 0.7767, 0.486], ["C", "2i", 0.4652, 0.2955, 0.6186], ["C", "2i", 0.4878, 0.215, 0.4111], ["C", "2i", 0.5045, 0.5746, 0.9784], ["O", "2i", 0.007, 0.1731, 0.8109], ["O", "2i", 0.0024, 0.9203, 0.4071], ["O", "2i", 0.1711, 0.6926, 0.0745], ["O", "2i", 0.2118, 0.945, 0.847], ["O", "2i", 0.2118, 0.878, 0.6011], ["O", "2i", 0.2825, 0.8579, 0.3692]], "relaxed_in": "r²SCAN+rVV10", "starting_structure": "a measured one from the Crystallography Open Database"}, "ground_state": {"method": "r²SCAN+rVV10", "program": "dft", "energy_above_hull_meV_per_atom": 165, "band_gap_eV": 2.02, "magnetic_order": "ferromagnetic", "kind_of_order_is_decided_in_this_method": false}, "notes_on_the_results": {"notes": ["With 2% less and more volume (steps of 0.02 in ln V), and the shape and atoms relaxed, in the same magnetic order, the pressure changes by +0.40 and −0.36 GPa, which is a bulk modulus of 19.1 GPa. Each 1% of volume changes a by 0.13%, b by 0.15% and c by 0.55%, and the angles too.", "The r²SCAN+rVV10 gap changes by −35 meV when squeezed and by +36 meV when stretched, so dE/d ln V is 1.77 eV and dE/dP is −92.9 meV per GPa.", "The least direct gap changes by −37 meV when squeezed and by +38 meV when stretched, so its dE/d ln V is 1.86 eV and its dE/dP is −97.4 meV per GPa.", "The moments are too weak for a slope, at 0.028 μB per atom. From the squeezed cell to the stretched one, the integral of the spin density's size is 0.028, 0.028 and 0.028 μB per atom.", "The remaining notes are on the crystal's structure and ground state.", "The magnetic order is undecided, since the lowest states are too close to rank with confidence. The spins lie 9.2 Å or more apart and hardly couple, so they would be paramagnetic at all but the lowest temperatures."]}, "run_times": {"this_property": ["r²SCAN+rVV10 relaxation in a fixed cell, 9 runs (79 atoms, 4×4×4 k-mesh, spin-polarised): from 2.9 min (9 steps) to 6.6 min (6 steps) on 16 vCPUs, summing to 43 min.", "r²SCAN+rVV10 single point with band energies, 3 runs (79 atoms, 4×4×4 k-mesh, bands at 64 k-points, spin-polarised): 69 s to 1.7 min each on 16 vCPUs, summing to 4.4 min.", "Together these used 13 vCPU-hours."]}}